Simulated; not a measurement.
{"series": "Ions by the loss of H from AlH₃₋ₙClₙ, in the gas", "what_changes": "the number of H ligands that Cl replaces, n", "about": "These values are gathered from the members' own records, and the series may have further members that aren't given here. A pair of members is compared in the methods that have both. The methods disagree on it if two put it in opposite orders, each by more than any stated margin, and it's otherwise too close to tell if one is within that margin. Signs are counted likewise. A percentage is null where the mean size is within the margin. Agreement between methods doesn't show that they're right.", "quantities": [{"quantity": "the threshold at 0 K of dissociative attachment, with the electron on what is lost, in eV", "methods_and_checks": ["A threshold is the least energy that an electron has to bring for the parts at rest, with no barrier or resonance calculated, and a negative one means that the step gives out energy. Single points in PySCF, in a triple-zeta basis with diffuse functions (quadruple zeta for CCSD(T)), on ωB97X-D3(BJ) structures, with a shared spin–orbit shift and, unless the value is vertical, zero-point energy. A member may never have been made. Each ion has the lowest form that any start reached. Other isomers weren't searched for, and may lie lower. Thresholds of attachment aren't checked against measurements."], "members": [{"member": "e⁻ + AlH3 → AlH2 + H⁻", "ωB97M-V": 2.88, "PBE0-D3(BJ)": 2.79, "r²SCAN-D4": 2.73, "B2GP-PLYP-D3(BJ)": 3.0, "CCSD(T)": 2.88}, {"member": "e⁻ + AlH2Cl → AlHCl + H⁻", "ωB97M-V": 2.84, "PBE0-D3(BJ)": 2.76, "r²SCAN-D4": 2.7, "B2GP-PLYP-D3(BJ)": 2.96, "CCSD(T)": 2.86}, {"member": "e⁻ + AlHCl2 → AlCl2 + H⁻", "ωB97M-V": 2.85, "PBE0-D3(BJ)": 2.77, "r²SCAN-D4": 2.7, "B2GP-PLYP-D3(BJ)": 2.96, "CCSD(T)": 2.87}], "agreement": {"margin": 0.05, "all methods": {"on_each_member's_sign": {"agree": 3, "disagree": 0}, "on_each_pair's_order": {"agree": 0, "disagree": 0, "too_close_to_tell": 3}}, "PBE0-D3(BJ) against ωB97M-V": {"on_each_member's_sign": {"agree": 3, "disagree": 0}, "on_each_pair's_order": {"agree": 0, "disagree": 0, "too_close_to_tell": 3}, "mean_difference": -0.0833, "mean_absolute_difference_as_percent_of_the_mean_size": 2.9, "mean_absolute_difference_in_changes_between_members_as_percent_of_their_mean_size": null}, "r²SCAN-D4 against ωB97M-V": {"on_each_member's_sign": {"agree": 3, "disagree": 0}, "on_each_pair's_order": {"agree": 0, "disagree": 0, "too_close_to_tell": 3}, "mean_difference": -0.147, "mean_absolute_difference_as_percent_of_the_mean_size": 5.1, "mean_absolute_difference_in_changes_between_members_as_percent_of_their_mean_size": null}, "B2GP-PLYP-D3(BJ) against ωB97M-V": {"on_each_member's_sign": {"agree": 3, "disagree": 0}, "on_each_pair's_order": {"agree": 0, "disagree": 0, "too_close_to_tell": 3}, "mean_difference": 0.117, "mean_absolute_difference_as_percent_of_the_mean_size": 4.1, "mean_absolute_difference_in_changes_between_members_as_percent_of_their_mean_size": null}, "CCSD(T) against ωB97M-V": {"on_each_member's_sign": {"agree": 3, "disagree": 0}, "on_each_pair's_order": {"agree": 0, "disagree": 0, "too_close_to_tell": 3}, "mean_difference": 0.0133, "mean_absolute_difference_as_percent_of_the_mean_size": 0.5, "mean_absolute_difference_in_changes_between_members_as_percent_of_their_mean_size": null}}}, {"quantity": "the threshold at 0 K of dissociative ionisation, in eV", "methods_and_checks": ["A threshold is the least energy that an electron has to bring for the parts at rest, with no barrier or resonance calculated, and a negative one means that the step gives out energy. Single points in PySCF, in a triple-zeta basis with diffuse functions (quadruple zeta for CCSD(T)), on ωB97X-D3(BJ) structures, with a shared spin–orbit shift and, unless the value is vertical, zero-point energy. A member may never have been made. Each ion has the lowest form that any start reached. Other isomers weren't searched for, and may lie lower. The check that follows covers only the members that are marked as within it. On 16 measured thresholds of dissociative ionisation (of halomethanes, three hydrides and three carbonyls), ωB97M-V is off by a mean of 0.25 eV (2.1%), which passes the limit of 3% that was set beforehand, as do its trends."], "members": [{"member": "e⁻ + AlH3 → AlH2⁺ + H + 2 e⁻", "ωB97M-V": 10.61, "PBE0-D3(BJ)": 10.59, "r²SCAN-D4": 10.69, "B2GP-PLYP-D3(BJ)": 10.57, "CCSD(T)": 10.69}, {"member": "e⁻ + AlH2Cl → AlHCl⁺ + H + 2 e⁻", "ωB97M-V": 10.92, "PBE0-D3(BJ)": 10.89, "r²SCAN-D4": 10.96, "B2GP-PLYP-D3(BJ)": 10.88, "CCSD(T)": 10.99}, {"member": "e⁻ + AlHCl2 → AlCl2⁺ + H + 2 e⁻", "ωB97M-V": 11.35, "PBE0-D3(BJ)": 11.29, "r²SCAN-D4": 11.34, "B2GP-PLYP-D3(BJ)": 11.29, "CCSD(T)": 11.41}], "agreement": {"margin": 0.05, "all methods": {"on_each_member's_sign": {"agree": 3, "disagree": 0}, "on_each_pair's_order": {"agree": 3, "disagree": 0}}, "PBE0-D3(BJ) against ωB97M-V": {"on_each_member's_sign": {"agree": 3, "disagree": 0}, "on_each_pair's_order": {"agree": 3, "disagree": 0}, "mean_difference": -0.0367, "mean_absolute_difference_as_percent_of_the_mean_size": 0.3, "mean_absolute_difference_in_changes_between_members_as_percent_of_their_mean_size": 5.4}, "r²SCAN-D4 against ωB97M-V": {"on_each_member's_sign": {"agree": 3, "disagree": 0}, "on_each_pair's_order": {"agree": 3, "disagree": 0}, "mean_difference": 0.0367, "mean_absolute_difference_as_percent_of_the_mean_size": 0.4, "mean_absolute_difference_in_changes_between_members_as_percent_of_their_mean_size": 12.2}, "B2GP-PLYP-D3(BJ) against ωB97M-V": {"on_each_member's_sign": {"agree": 3, "disagree": 0}, "on_each_pair's_order": {"agree": 3, "disagree": 0}, "mean_difference": -0.0467, "mean_absolute_difference_as_percent_of_the_mean_size": 0.4, "mean_absolute_difference_in_changes_between_members_as_percent_of_their_mean_size": 2.7}, "CCSD(T) against ωB97M-V": {"on_each_member's_sign": {"agree": 3, "disagree": 0}, "on_each_pair's_order": {"agree": 3, "disagree": 0}, "mean_difference": 0.07, "mean_absolute_difference_as_percent_of_the_mean_size": 0.6, "mean_absolute_difference_in_changes_between_members_as_percent_of_their_mean_size": 2.7}}}, {"quantity": "the threshold at 0 K of dissociative attachment, with the electron on what remains, in eV", "methods_and_checks": ["A threshold is the least energy that an electron has to bring for the parts at rest, with no barrier or resonance calculated, and a negative one means that the step gives out energy. Single points in PySCF, in a triple-zeta basis with diffuse functions (quadruple zeta for CCSD(T)), on ωB97X-D3(BJ) structures, with a shared spin–orbit shift and, unless the value is vertical, zero-point energy. A member may never have been made. Each ion has the lowest form that any start reached. Other isomers weren't searched for, and may lie lower. Thresholds of attachment aren't checked against measurements."], "members": [{"member": "e⁻ + AlH3 → AlH2⁻ + H", "ωB97M-V": 2.53, "PBE0-D3(BJ)": 2.38, "r²SCAN-D4": 2.48, "B2GP-PLYP-D3(BJ)": 2.58, "CCSD(T)": 2.48}, {"member": "e⁻ + AlH2Cl → AlHCl⁻ + H", "ωB97M-V": 1.96, "PBE0-D3(BJ)": 1.85, "r²SCAN-D4": 1.99, "B2GP-PLYP-D3(BJ)": 2.0, "CCSD(T)": 1.96}, {"member": "e⁻ + AlHCl2 → AlCl2⁻ + H", "ωB97M-V": 1.19, "PBE0-D3(BJ)": 1.13, "r²SCAN-D4": 1.3, "B2GP-PLYP-D3(BJ)": 1.23, "CCSD(T)": 1.24}], "agreement": {"margin": 0.05, "all methods": {"on_each_member's_sign": {"agree": 3, "disagree": 0}, "on_each_pair's_order": {"agree": 3, "disagree": 0}}, "PBE0-D3(BJ) against ωB97M-V": {"on_each_member's_sign": {"agree": 3, "disagree": 0}, "on_each_pair's_order": {"agree": 3, "disagree": 0}, "mean_difference": -0.107, "mean_absolute_difference_as_percent_of_the_mean_size": 5.6, "mean_absolute_difference_in_changes_between_members_as_percent_of_their_mean_size": 6.7}, "r²SCAN-D4 against ωB97M-V": {"on_each_member's_sign": {"agree": 3, "disagree": 0}, "on_each_pair's_order": {"agree": 3, "disagree": 0}, "mean_difference": 0.03, "mean_absolute_difference_as_percent_of_the_mean_size": 3.3, "mean_absolute_difference_in_changes_between_members_as_percent_of_their_mean_size": 11.9}, "B2GP-PLYP-D3(BJ) against ωB97M-V": {"on_each_member's_sign": {"agree": 3, "disagree": 0}, "on_each_pair's_order": {"agree": 3, "disagree": 0}, "mean_difference": 0.0433, "mean_absolute_difference_as_percent_of_the_mean_size": 2.3, "mean_absolute_difference_in_changes_between_members_as_percent_of_their_mean_size": 0.7}, "CCSD(T) against ωB97M-V": {"on_each_member's_sign": {"agree": 3, "disagree": 0}, "on_each_pair's_order": {"agree": 3, "disagree": 0}, "mean_difference": 0.0, "mean_absolute_difference_as_percent_of_the_mean_size": 1.8, "mean_absolute_difference_in_changes_between_members_as_percent_of_their_mean_size": 7.5}}}]}